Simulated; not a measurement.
{"formula": "U3O8", "space_group": "Cmcm", "property": "orbital make-up of the electronic states", "method": {"name": "r²SCAN+U (U = 1 eV on uranium), with Löwdin's projections of the states", "program": "dft", "known_error": "We haven't tested it with a U on an f shell, and without a U another choice of orbitals often changes a share by 10 to 60% of itself, and typically moves a centre by 0.1 eV, or by 0.3 for an early metal's d and 0.7 for a metal's p."}, "notes": ["The DFT code projects the states on free atoms' orbitals, made orthogonal by Löwdin's method, and our own script averages over energy, so counts and shares are approximate.", "A shell's centre is the mean energy of the middle 80% of its filled states, over all its element's atoms, and its marks are the means around their 10% and 90% points. Its count includes its share of the bonds, so a formally empty shell has one too.", "What a shell has below the lowest energy that is counted, as in the 2s bands of N, O and F, is left out, so its count can be short.", "Energies are from the valence-band top, and states are counted down to −12 eV. A shell may have gaps between its marks, so its centre is a mean and needn't be a level. Weight in a distant band can pull a mark far out, and the centre too.", "The U lowers the filled states of the shell that it acts on and raises the empty ones, so these figures depend on its size.", "In reality the 5f states of U are much changed by spin–orbit coupling and by correlation, which are left out, so their figures are only a rough guide.", "The shares of the highest filled and the lowest empty state are means over any states that are degenerate with them. Those within 0.3 eV can differ, since a flatter band nearby can outweigh that state.", "The rest of the states lies in shells that aren't named, such as most elements' outer s, or in no orbital, as between the atoms. Most metals' empty p shells aren't projected on, so their neighbours' counts and shares take in part of that weight.", "The d shell of U is wide enough to take in part of the neighbours' states, so its weight in the filled states can be too high.", "The remaining notes are on the crystal's structure and ground state.", "The ground state's moments on uranium are the spins alone, without the orbital moments that spin–orbit coupling brings. The real moments on uranium, and their order, may be quite different, or they may vanish.", "In our tests on UO₂, CeO₂ and CeF₃, the gap in r²SCAN+U was about 1 to 3 eV too narrow (against the measured gaps in Chen and Kaltsoyannis, J. Phys. Chem. C 126, 11426, 2022; Lukens et al., Chemical Science, 2023; and Itoh et al., Journal of Luminescence, 2009).", "With spin–orbit coupling a gap in r²SCAN+U is usually too narrow, so it needn't be nearer the real one than the gap without.", "r²SCAN+U can choose the wrong magnetic order, or give one to a crystal that really has none."], "caution": "The crystal's structure or ground state is in some doubt; see the notes after the results.", "structure": {"cell": {"a": 7.084, "b": 11.513, "c": 8.336}, "sites": [["U", "4c", 0, 0.0113, 0.25], ["U", "4c", 0, 0.3332, 0.25], ["U", "4c", 0, 0.6509, 0.25], ["O", "4a", 0, 0, 0], ["O", "4c", 0, 0.8308, 0.25], ["O", "8f", 0, 0.3486, 0.5216], ["O", "8g", 0.1818, 0.1896, 0.25], ["O", "8g", 0.1826, 0.4779, 0.25]], "relaxed_in": "r²SCAN+U (U = 1 eV on uranium)", "starting_structure": "a measured one from the Crystallography Open Database"}, "values": {"filled_shells": {"U 6d": {"electrons_per_atom": 1.5, "centre_eV": -4.03, "lower_mark_eV": -5.1, "upper_mark_eV": -2.5}, "U 5f": {"electrons_per_atom": 2.5, "centre_eV": -2.05, "lower_mark_eV": -3.9, "upper_mark_eV": 0.0}, "O 2p": {"electrons_per_atom": 4.5, "centre_eV": -3.02, "lower_mark_eV": -4.7, "upper_mark_eV": -1.5}}, "shares_within_0.3_eV_of_the_valence_band_top_percent": {"U 5f": 96, "O 2p": 3, "the rest": 1}, "shares_within_0.3_eV_of_the_conduction_band_bottom_percent": {"U 5f": 95, "O 2p": 3, "U 6d": 1, "the rest": 1}, "shares_of_the_highest_filled_state_percent": {"U 5f": 94, "O 2p": 5, "U 6d": 1}, "shares_of_the_lowest_empty_state_percent": {"U 5f": 98, "O 2p": 1}}, "ground_state": {"method": "r²SCAN+U", "program": "dft", "energy_above_hull_meV_per_atom": 0, "magnetic_order": "antiferromagnetic"}, "notes_on_the_results": {"notes": ["The remaining notes are on the crystal's structure and ground state.", "The electrons with a U may settle in several states, and this is the lowest that a search found in this cell.", "The ground state's band edges weren't searched for again with spin–orbit coupling, so its gap with that may be too wide."]}, "run_times": {"this_property": ["r²SCAN+U single point with density of states (44 atoms, 36 k-points, 280-point k-mesh for the density of states, spin-polarised): 7.5 min on 16 vCPUs (AMD EPYC)."]}}